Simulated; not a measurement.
{"formula": "Y2CuAu3Si4", "space_group": "P-4m2", "property": "plasma frequency and Fermi velocity", "method": {"name": "r²SCAN", "program": "The DFT code and BoltzTraP2 26.3.1", "known_error": "In our tests on 28 metals, its plasma frequencies missed the measured ones by 13% in the median and were mostly too high, most of all in the magnets Fe and FeSn, at 1.7 and 2.6 times the measured."}, "notes": ["BoltzTraP2 interpolated the bands from 288 irreducible k-points. The sums over the Fermi surface are at 300 K, without spin–orbit coupling. The plasma frequency is Drude's, unscreened. All electrons are taken to have one mean free path λ, which isn't calculated. Correlations that make electrons heavier are left out."], "values": {"plasma_frequency_eV": 3.62, "rms_fermi_velocity_1e5_m_per_s": 6.18, "resistivity_times_mean_free_path_1e-16_ohm_m2": 24.9, "lowest_plasma_frequency_eV": 2.1, "highest_plasma_frequency_eV": 4.17, "resistivity_times_mean_free_path_along_best_axis_1e-16_ohm_m2": 19.1, "resistivity_times_mean_free_path_along_worst_axis_1e-16_ohm_m2": 64.1}, "structure": {"cell": {"a": 4.073, "c": 10.774}, "sites": [["Y", "2g", 0, 0.5, 0.2311], ["Cu", "1a", 0, 0, 0], ["Au", "1b", 0.5, 0.5, 0], ["Au", "2g", 0, 0.5, 0.6427], ["Si", "1c", 0.5, 0.5, 0.5], ["Si", "1d", 0, 0, 0.5], ["Si", "2g", 0, 0.5, 0.8687]], "relaxed_in": "r²SCAN", "starting_structure": "a calculated one from the Alexandria database"}, "ground_state": {"method": "r²SCAN", "program": "dft", "energy_above_hull_meV_per_atom": 58, "magnetic_order": "none"}, "notes_on_the_results": {"notes": ["The plasma frequency is 4.17 eV in the ab plane and 2.10 along c, with a root mean square of 3.62. On their own k-mesh, these sums have 0.23 states per eV and atom at the Fermi level.", "The resistivity times λ is 19.1 × 10⁻¹⁶ Ω m² in the ab plane and 64.1 along c, with a harmonic mean of 24.9."]}, "run_times": {"this_property": ["r²SCAN single point with band energies (10 atoms, 256 k-points, bands at 50 k-points): 21 s on 4 vCPUs (AMD EPYC).", "r²SCAN single point with band energies, 4 runs (10 atoms, 256 k-points): from 12 s (bands at 126 k-points) to 29 s (bands at 320 k-points) on 16 vCPUs (AMD EPYC), summing to 78 s.", "BoltzTraP2, band interpolation and Boltzmann transport, 3 runs (10 atoms, 4 bands): from 6 s (50 irreducible k-points) to 7 s (126 irreducible k-points) on 4 vCPUs (AMD EPYC), summing to 19 s.", "Together these used 23 vCPU-minutes."]}}